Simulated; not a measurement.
{"subject": "Segregation of B in place of Si to the coincidence interface of tetragonal MoSi2(110) with O-terminated α-quartz SiO2(0001)", "series": ["Guests in place of Si at the coincidence interface of tetragonal MoSi2(110) with O-terminated α-quartz SiO2(0001), in which the guest changes", "B in place of Si at the interfaces of MoSi2 (C11b), in which the other material or the faces that meet changes"], "method": "Plane-wave PAW r²SCAN, at a cutoff of 540 eV, with no spin–orbit coupling, zero-point energy or entropy. The periodic cell has 260 sites and one guest for every 1.59 nm² of the interface, 13.6 Å from its images. Its size is fixed, and its second interface, whose atoms are held, is 11.6 Å away across the MoSi2. The learned potential PET-MAD proposed forms at the interface from 94 starts. r²SCAN relaxed 7 of those forms, mostly the likeliest to be lowest. The perfect crystal, in a cell of 81 sites, was searched likewise. Throughout, the perfect crystal included, the guest replaces one Si atom. It may prefer another sort of site, which isn't compared here. A guest beside a vacancy wasn't tried, and a large one may lie lower there. Nor was it tried on the sites of the SiO2 or inside that, where it may lie lower. Relaxations ran to 0.015 eV/Å, looser than the program's default, on 2 k-points with a Gaussian smearing of 0.25 eV. Each energy is a single point on 16 k-points, at a smearing of 0.15 eV, with a search for lower electronic states, extrapolated to no smearing. In those the program solves a few k-points and interpolates to the rest, which isn't its default, and the search's trials take a coarser mesh. The other cells' meshes are about as dense. The other methods are such single points on r²SCAN's lowest structures, scaled to their own volume of MoSi2: PBEsol (510 eV, lengths × 0.9978) and RPBE (510 eV, lengths × 1.0101). Neighbours are an element's atoms up to 1.25 times as far as its nearest. A segregation energy is a form's energy less that of the guest's lowest form in the perfect crystal, so a negative one means that the interface binds it. The perfect crystal's lowest form was also relaxed in r²SCAN in a cell of 432 sites. That changes its lowest energy by -0.05 eV in r²SCAN, -0.03 eV in PBEsol and -0.04 eV in RPBE, and the segregation energies count from there. Whether the guest would dissolve or precipitate isn't tested.", "known_errors": "In our tests on 6 cases at interfaces, twice the area moved the lowest segregation energy by 0.04 eV on average (8% of the mean size, and at most 0.11 eV), and the change in the work of separation by 0.07 eV on average (8% of the mean size, and at most 0.18 eV). Harder searches on other potentials found a form over 0.05 eV lower, in the bulk or at the interface, in none of 20 random cases, and on the faces in 4 of 20. None of those tests had a compound wire or SiO2. In MoSi2 and WSi2 a defect's energy can converge slowly with the cell's size. So a weak binding's sign may differ at a lower coverage. ", "lab_check": "Too few measurements could be compared to pass or fail our segregation energies at interfaces. Against the only one, a loosely measured enthalpy at Al's interface with Al₂O₃, r²SCAN bound the guest too weakly, by 57% of the measured size.", "clean_interface": {"method": "r²SCAN", "surface_cells_of_wire_and_partner": [9, 7], "angle_between_their_shortest_lattice_vectors_deg": 19.0, "wire_strain_percent": 0, "partner_principal_strains_percent": [4.4, 4.0], "wire_thickness_A": 11.6, "partner_thickness_A": 11.3, "wire_atoms_in_a_full_layer": 27, "wire_atoms_added_at_the_interface": 6, "wires_outer_layers": [{"atoms": 6, "spacing_from_the_partners_first_layer_A": 0.84}, {"atoms": 27, "spacing_from_the_partners_first_layer_A": 2.99}], "pairs_across_the_interface": {"Mo-O": {"shortest_A": 1.95, "within_2.64_A": {"pairs_per_nm2": 2.5, "mean_A": 2.26}}, "Mo-Si": {"shortest_A": 3.43}, "Si-O": {"shortest_A": 1.62, "within_2.12_A": {"pairs_per_nm2": 7.5, "mean_A": 1.64}}, "Si-Si": {"shortest_A": 2.95}}, "work_of_separation_J_m2": 5.44, "parted_face": "The faces keep the interface's own arrangement or number of atoms, so they aren't both perfect.", "work_of_adhesion_against_a_perfect_face_J_m2": 4.83, "work_of_parting_one_layer_within_the_wire_J_m2": 3.98, "bonds_that_the_partners_bare_face_formed_A": {"O-O": [1.45, 1.6, 1.61, 1.61, 1.61, 1.62]}, "partner": "Every layer of it has distorted, by 0.36 to 0.96 Å.", "found_by": "learned potentials' searches over translations and the number of the wire's formula units, with the lowest forms relaxed in r²SCAN. The orientation and termination were chosen, and the interface was kept sharp.", "antisites": "The clean interface already has Mo on a site of the crystal's Si (1.3 Å from the plane). Sites here are named by their atoms in the clean cell. So a guest or vacancy in such an atom's place is really on the other sublattice, and its binding includes that antisite's removal, while the other element in its place restores the crystal's order."}, "in_the_perfect_crystal": [{"form": "in place of Si", "r²SCAN": {"site_without_the_guest": {"neighbours": "9 Si at a mean 2.88 Å and 5 Mo at a mean 2.60 Å", "Voronoi_volume_A3": 13.4}, "guest_to_neighbours_A": {"Si": [2.38, 2.61, 2.61, 2.61, 2.62], "Mo": [2.51, 2.51, 2.51, 2.51, 2.77]}, "guest_Voronoi_volume_A3": 12.7, "largest_move_of_the_host_A": 0.09, "guest_Bader_charge_e": -0.56}}], "at_the_interface": [{"form": "off its site, 0.2 Å from the plane, with one Si site left empty 2.0 Å away", "such_places_per_nm2": 0.63, "r²SCAN": {"site_without_the_guest": {"neighbours": "2 O at a mean 1.67 Å", "Voronoi_volume_A3": 15.0}, "guest_off_that_site_A": 1.99, "guest_to_neighbours_A": {"O": [1.37]}, "guest_Voronoi_volume_A3": 12.8, "largest_move_of_the_host_A": 0.59, "guest_Bader_charge_e": -0.15, "segregation_energy_eV": -1.24}}, {"form": "in place of Si, 0.2 Å from the plane, towards the SiO2", "such_places_per_nm2": 0.63, "r²SCAN": {"site_without_the_guest": {"neighbours": "2 O at a mean 1.65 Å", "Voronoi_volume_A3": 14.4}, "guest_off_that_site_A": 1.16, "guest_to_neighbours_A": {"O": [1.3]}, "guest_Voronoi_volume_A3": 15.8, "largest_move_of_the_host_A": 0.73, "guest_Bader_charge_e": 0.78, "segregation_energy_eV": -1.15}}, {"form": "off its site, 2.6 Å from the plane, with one Si site left empty 1.6 Å away", "such_places_per_nm2": 0.63, "r²SCAN": {"site_without_the_guest": {"neighbours": "3 Si at a mean 2.60 Å, 5 Mo at a mean 2.64 Å and 2 O at a mean 3.54 Å", "Voronoi_volume_A3": 17.0}, "guest_off_that_site_A": 1.59, "guest_to_neighbours_A": {"Si": [2.04, 2.04], "Mo": [2.17, 2.38, 2.42, 2.59, 2.61]}, "guest_Voronoi_volume_A3": 13.2, "largest_move_of_the_host_A": 0.35, "guest_Bader_charge_e": -1.3, "segregation_energy_eV": -0.6}}, {"form": "in place of Si, 2.5 Å from the plane", "such_places_per_nm2": 0.63, "r²SCAN": {"site_without_the_guest": {"neighbours": "4 Si at a mean 2.73 Å, 5 Mo at a mean 2.62 Å and 2 O at a mean 3.37 Å", "Voronoi_volume_A3": 15.7}, "guest_off_that_site_A": 1.4, "guest_to_neighbours_A": {"Si": [2.06, 2.08], "Mo": [2.23, 2.36, 2.37, 2.6, 2.7]}, "guest_Voronoi_volume_A3": 13.4, "largest_move_of_the_host_A": 0.17, "guest_Bader_charge_e": -1.24, "segregation_energy_eV": -0.57}}, {"form": "in place of Si, 0.5 Å from the plane, towards the SiO2 (the tightest site)", "such_places_per_nm2": 0.63, "r²SCAN": {"site_without_the_guest": {"neighbours": "2 O at a mean 1.62 Å", "Voronoi_volume_A3": 14.1}, "guest_to_neighbours_A": {"O": [1.38, 1.39]}, "guest_Voronoi_volume_A3": 12.1, "largest_move_of_the_host_A": 0.45, "guest_Bader_charge_e": 1.43, "segregation_energy_eV": -0.48}}, {"form": "in place of Si, 0.5 Å from the plane, towards the SiO2", "such_places_per_nm2": 0.63, "r²SCAN": {"site_without_the_guest": {"neighbours": "2 O at a mean 1.64 Å", "Voronoi_volume_A3": 15.9}, "guest_to_neighbours_A": {"O": [1.38, 1.42]}, "guest_Voronoi_volume_A3": 13.0, "largest_move_of_the_host_A": 0.31, "guest_Bader_charge_e": 1.4, "segregation_energy_eV": -0.48}}, {"form": "in place of Si, 1.8 Å from the plane (the roomiest site)", "such_places_per_nm2": 0.63, "r²SCAN": {"site_without_the_guest": {"neighbours": "5 Mo at a mean 2.63 Å, 5 Si at a mean 2.86 Å and 2 O at a mean 3.64 Å", "Voronoi_volume_A3": 17.9}, "guest_off_that_site_A": 0.81, "guest_to_neighbours_A": {"Mo": [2.19, 2.21, 2.21, 2.32], "Si": [2.92, 3.08, 3.18, 3.25, 3.28, 3.51, 3.58]}, "guest_Voronoi_volume_A3": 16.8, "largest_move_of_the_host_A": 0.16, "guest_Bader_charge_e": -0.65, "segregation_energy_eV": -0.09}}], "lowest_form": {"segregation_energy_eV": {"r²SCAN": -1.24, "PBEsol": -1.27, "RPBE": -1.51}, "agreement": "The methods agree on the sign. In r²SCAN, PBEsol and RPBE the interface binds the guest. They span 0.27 eV, or 18% of the largest."}, "cohesion": {"method": "The cell is parted between its two materials by 13 Å of vacuum, with a dipole correction, and relaxed. The change in the work of separation is the guest's energy on the faces less that in its lowest form at the interface (Rice and Wang's measure), so a positive one strengthens it and a negative one embrittles it. This is ideal brittle parting, with no plasticity, and it matters only as far as the guest gathers there. r²SCAN relaxed 11 of the potential's forms on the faces. The two materials stay joined at the cell's second interface.", "lab_check": "This sort missed its lab check, of the sign of a guest's effect on adhesion. With the guest in the lowest form that counted on either face, r²SCAN (in some cases r²SCAN+rVV10) had the right sign in 12 of 13 cases where it lowers a measured adhesion, and in 6 of 11 where it raises one (3 of 11 before we found values on oxides' faces unsound, and stopped counting them). With the guest kept on the wire's face those were 9 of 13 and 9 of 11. Most of the measurements are loose, and a bare face can be far more reactive than a real one.", "doubts": ["The bare oxygen-rich face is far more reactive than a real one, and the lowest way of pairing its oxygens wasn't searched for.", "Some of these results are doubtful; see the notes after them."], "with_the_guest_on_the_face_of_the_wire": {"form": "in place of Si, 2.2 Å beneath the outermost plane of the face of MoSi2", "r²SCAN": {"site_without_the_guest": {"neighbours": "3 Si at a mean 2.48 Å and 5 Mo at a mean 2.58 Å", "Voronoi_volume_A3": 15.0}, "guest_off_that_site_A": 0.31, "guest_to_neighbours_A": {"Si": [2.02, 2.37, 2.45], "Mo": [2.27, 2.32, 2.46, 2.58, 2.73]}, "guest_Voronoi_volume_A3": 11.5, "largest_move_of_the_host_A": 0.58, "guest_Bader_charge_e": -0.99}}, "with_the_guest_on_the_face_of_the_other_material": "No value is given. That parting may be the easier one.", "notes_on_the_results": {"doubts": ["Relaxed again without the guest, the host of the form on the MoSi2 ends in another form, 0.32 eV below the clean parted cell in r²SCAN. The guest's energies there count from that host. If it takes that form only once the guest has gone, they're too high by as much.", "A form on the faces that relaxed about 0.3 eV lower isn't counted, since in it the guest or a host's atom moved to the other element's site.", "A form on the faces that relaxed about 0.7 eV lower isn't counted, since in it the guest and another defect lie apart.", "The host's moves on the faces count from a stored cell, which moves by up to 0.2 Å with no guest.", "In r²SCAN, PBEsol and RPBE, on the faces, the cell without the guest is magnetic, and the guest can change its moments.", "The clean MoSi2 parts more easily within itself, so this isn't where the joint would break, and its own atoms may also gain by staying on the other face.", "So its faces are metastable, and the value of a guest that disturbs them is unsure by up to about 2.0 eV."]}}, "structure": {"about": "The lowest form at the interface, relaxed in r²SCAN, in Å, from the guest outwards. The interface is normal to z.", "cell": [[13.552, 0.0, 0.0], [6.744, 11.755, 0.0], [-0.234, 0.089, 22.927]], "atoms": "B 0.00 0.00 0.00; O 0.16 0.00 1.36; Si -1.13 -0.91 -1.39; Si 1.32 0.48 -1.50; Mo -1.10 1.77 -1.45; Si -0.11 1.01 2.60; Mo 1.23 -2.12 -1.55; Si -1.78 2.53 0.70; O -0.92 2.32 2.07; Mo 3.49 -0.87 -0.68; O 3.30 -1.06 1.19; Si 1.33 3.09 -1.49; O -1.65 -2.92 1.52; Mo 0.06 -0.19 -3.69; Si -3.43 0.42 -1.44; O -1.08 0.25 3.64; O 1.27 1.46 3.30; Si -2.94 -2.32 0.74; Si -1.06 -3.50 -1.52; Mo 3.49 1.77 -1.56; Mo -3.31 -2.21 -1.58; Si -2.19 1.09 -3.68; Si 0.08 2.41 -3.74; Si 2.36 1.11 -3.72; O 0.06 -2.93 3.51; Si 2.36 -1.50 -3.65; Si -2.19 -1.52 -3.75; O -3.87 -1.72 1.93; Si 0.10 -2.80 -3.74; O -3.18 3.20 1.23; Si -1.12 4.37 -1.46; Si -0.91 -3.86 2.62; Si -3.38 3.06 -1.58; O 2.71 -2.50 3.34; Si 3.90 -1.98 2.39; Si -2.52 0.34 4.37; O -3.77 0.44 3.34; Si 1.27 -4.70 -1.52; Si 3.43 -3.46 -1.53; Si 2.58 1.81 4.17; O 0.04 -4.95 1.90; Si 1.46 -2.81 4.32; O 3.88 1.97 3.21; Si -4.79 -0.58 2.61; Mo 3.44 4.31 -0.43; Mo -2.19 3.70 -3.75; O 3.99 3.85 1.38; O 1.31 -1.57 5.35; O 1.54 5.48 0.71; Mo 2.32 3.74 -3.76; Si -5.54 -0.92 -1.50; Mo -4.45 -0.22 -3.76; Si 5.65 0.38 -1.49; O -5.68 0.30 1.61; O -2.72 -1.02 5.19; Mo 4.60 -0.23 -3.77; O 2.85 0.59 5.21; Mo 1.23 5.66 -1.45; O 4.70 -3.27 1.78; Mo -2.16 -4.14 -3.75; Si -3.21 -4.88 -1.48; O 5.02 -1.09 3.16; Mo 2.35 -4.14 -3.78; O -2.57 1.68 5.26; Si 4.87 2.88 2.33; O -2.04 -4.63 3.45; Mo -5.67 1.72 -1.59; Si 1.19 0.43 -6.00; O -0.29 5.47 2.76; Si -1.04 -0.85 -6.02; Si 0.08 5.02 -3.72; Si -4.05 4.27 2.10; Mo -1.06 1.75 -5.98; Si -4.46 2.38 -3.80; O 2.32 3.19 4.97; Si 4.56 2.40 -3.75; O 5.90 1.92 1.49; O -1.51 4.10 4.74; Mo 1.20 -2.17 -5.96; Si -4.45 -2.84 -3.79; Si 2.10 -0.44 6.20; Si 4.60 -2.82 -3.75; Si 0.08 -5.44 -3.72; Si 5.66 3.09 -1.55; O -2.97 5.22 2.85; Si -1.60 5.37 3.73; Si -5.54 -3.51 -1.54; Mo -3.35 5.66 -1.62; O 1.72 -4.20 5.10; Si 1.22 3.07 -6.01; Si -3.31 0.44 -5.99; Si -1.95 3.03 5.89; O -5.84 -1.36 3.55; Si 3.47 -0.86 -5.99; Si -1.06 -3.47 -6.04; O 1.00 0.41 7.05; Mo 3.46 1.75 -5.99; O -3.83 -3.48 4.97; Si -3.28 -2.33 5.96; Mo -3.31 -2.18 -6.01; O -0.59 2.61 6.69; Si -3.49 -4.84 4.14; Si 7.22 1.44 0.68; Si -1.06 4.36 -6.00; Si -3.31 3.06 -6.03; O -4.65 -5.11 3.05; O -2.02 -2.88 6.79; O 5.86 3.72 3.32; Si 4.57 5.01 -3.70; O -6.45 -4.05 1.46; Si 3.46 -3.48 -6.02; Si 1.21 -4.78 -6.01; Si -6.71 -1.53 -3.74; Si 6.82 1.08 -3.75; O 3.22 -1.20 7.10; Si 0.09 1.57 7.73; Si 2.80 4.39 5.95; Si -4.43 -5.46 -3.70; Si 1.03 -5.46 5.85; O 6.24 0.07 5.13; O -0.40 -5.00 6.46; Si 3.44 4.37 -6.01; Mo 0.09 -0.21 -8.21; Mo 5.81 5.64 -1.44; Si -5.82 -5.49 1.98; Si -5.56 -0.86 -6.02; Mo -7.83 -2.21 -1.50; Si 5.72 0.42 -5.98; Si -7.61 -3.20 0.70; O 3.38 5.64 5.11; O -3.12 3.64 6.83; Mo 1.19 5.67 -6.02; Si -3.30 -4.78 -6.02; Mo -5.59 1.77 -6.02; O -4.53 -1.83 6.88; O 1.51 4.91 6.78; Si -7.31 -1.24 4.20; Si 0.04 2.37 -8.22; Si -1.08 -3.97 7.51; Mo 6.83 3.72 -3.77; Si 2.29 -1.52 -8.20; Si -2.17 1.08 -8.32; O -1.11 0.91 8.57; Si 2.31 1.09 -8.33; Si -2.18 -1.49 -8.31; Mo -6.69 -4.15 -3.75; Si 0.11 -2.79 -8.31; O 4.41 -3.63 6.74; Si 5.72 3.07 -6.01; O 3.96 3.83 6.93; O 0.12 -3.21 8.26; Mo -3.33 5.67 -6.01; O -5.52 0.65 6.98; Si -5.58 -3.49 -6.05; Si 3.86 -2.53 7.81; O 5.57 1.69 6.97; O 1.07 2.44 8.71; Si 7.28 3.68 4.11; Si 7.06 5.79 0.66; Si 7.98 4.27 -1.58; Si 6.82 1.23 6.07; O -3.52 -0.13 8.56; Si -4.89 -0.58 7.84; Mo -2.21 3.70 -8.21; Si -7.79 -4.84 -1.50; Mo 2.33 3.69 -8.24; O 7.34 2.48 5.19; Mo -4.45 -0.19 -8.21; Mo 4.61 -0.21 -8.21; O -7.54 -2.59 5.03; Mo -2.17 -4.10 -8.27; Mo 2.34 -4.11 -8.22; Si 4.74 2.75 7.85; O 3.65 1.87 8.68; Si 4.57 2.29 -8.16; O 2.74 -3.25 8.69; O 8.52 3.45 3.09; Si -4.47 2.38 -8.28; Si 0.08 5.02 -8.32; Si -2.25 0.22 9.48; Si -4.42 -2.81 -8.29; Si 4.62 -2.82 -8.25; Si -3.97 4.61 7.82; Si 0.07 -5.41 -8.33; O -2.04 -4.81 8.51; O 8.53 5.13 1.11; Si 1.28 -3.27 9.40; Mo 5.70 5.66 -6.04; Mo -7.82 -2.18 -6.00; Si 2.36 2.09 9.62; O 7.48 5.12 4.79; O -6.63 -4.61 6.32; O 5.16 -2.11 8.69; O -0.27 5.86 8.51; O -4.69 -4.63 8.08; O -1.62 -1.03 10.30; Si -7.97 -3.98 5.68; O 1.14 -2.01 10.38; Mo -1.09 1.73 -10.45; O -2.89 5.34 8.77; Si 4.55 5.12 -8.30; Si -6.73 -1.53 -8.29; Si 1.05 3.08 -10.31; O -6.00 -1.03 8.94; Mo 1.28 -2.12 -10.55; O 1.99 0.86 10.62; Si 6.86 1.10 -8.34; Si 3.44 -0.86 -10.27; Si 7.95 4.36 -6.04; O -8.53 -5.02 4.59; Si -4.44 -5.44 -8.37; Si 1.11 0.48 -10.89; Si -7.80 -4.78 -6.04; Si -5.88 -5.51 7.43; Si -3.51 -4.92 9.16; Si -1.04 -0.96 -10.95; Si -1.02 -3.46 -10.44; Si 9.11 5.02 -3.77; O -2.77 1.24 10.66; O 5.81 3.50 8.80; Si -8.95 -5.44 -3.75; Mo -3.34 -2.09 -10.41; Si -1.49 5.62 9.52; Mo 3.44 1.64 -10.51; Si -3.32 0.53 -10.75; O 1.11 -4.64 10.26; Si -3.29 3.10 -10.38; O -1.06 4.38 10.46; Mo 6.85 3.70 -8.35; Mo -6.69 -4.11 -8.29; O 3.05 5.31 9.67; Si 3.51 -3.56 -10.37; O 2.83 3.17 10.77; Si -1.10 4.29 -10.78; O -3.65 -3.93 10.43; Si -5.47 -0.80 -10.37; Si 5.06 3.44 -10.12; Mo 1.17 5.67 -10.49; Si 1.27 -4.73 -10.98; Mo -5.55 1.70 -10.59; O 5.51 -0.57 10.74; Si 5.66 0.46 -10.77; Si -7.26 -1.62 9.73; Si -3.31 -4.62 -10.85; Mo -3.33 5.66 -10.41; Si 7.20 3.45 9.64; Si -5.55 -3.46 -10.71; O 8.79 5.74 6.97; Si 3.02 4.83 11.27; O 8.48 3.79 8.69; O 7.42 2.05 10.41; O -6.76 -2.80 10.78; Mo 5.66 5.74 -10.52; Mo -7.87 -2.14 -10.49; Si 9.10 5.04 -8.26; Si -8.94 -5.46 -8.30; O 6.99 4.57 10.83; Si 7.99 4.53 -10.56; Si -7.86 -4.88 -10.73; O -8.50 -4.87 10.51"}, "run_times": ["relaxations with the learned potential PET-MAD, which propose the guest's sites, 3 runs (81 to 260 atoms): 52 to 1,920 s each on 16 vCPUs (AMD EPYC, Intel Xeon).", "r²SCAN relaxation, 4 runs (81 atoms): 50 to 350 s each on 8 vCPUs (AMD EPYC, Intel Xeon).", "r²SCAN single point, with a search for lower electronic states, in the DFT code, 4 runs (81 atoms): 231 to 279 s each on 8 vCPUs (AMD EPYC).", "PBEsol stresses of the perfect crystal, for its lattice, in the DFT code (3 atoms): 20 s on 16 vCPUs (AMD EPYC).", "PBEsol single point, with a search for lower electronic states, in the DFT code, 4 runs (81 atoms): 78 to 302 s each on 8 vCPUs (AMD EPYC, Intel Xeon).", "RPBE stresses of the perfect crystal, for its lattice, in the DFT code (3 atoms): 19 s on 16 vCPUs (AMD EPYC).", "RPBE single point, with a search for lower electronic states, in the DFT code, 4 runs (81 atoms): 85 to 298 s each on 8 vCPUs (AMD EPYC, Intel Xeon).", "r²SCAN relaxation, 15 runs (260 atoms): 323 to 3,327 s each on 16 vCPUs (AMD EPYC, AMD EPYC 9755, Intel Xeon).", "r²SCAN single point, with a search for lower electronic states, in the DFT code, 8 runs (260 atoms): 908 to 3,473 s each on 32 vCPUs (AMD EPYC, Intel Xeon).", "PBEsol single point, with a search for lower electronic states, in the DFT code, 2 runs (260 atoms): 349 to 448 s each on 32 vCPUs (AMD EPYC).", "RPBE single point, with a search for lower electronic states, in the DFT code, 2 runs (260 atoms): 509 to 518 s each on 32 vCPUs (AMD EPYC, Intel Xeon).", "r²SCAN relaxation, in which at least one calculation stopped for want of memory: 2,984 s on 16 vCPUs (Intel Xeon).", "r²SCAN relaxation, 19 runs (260 to 432 atoms): 19 to 91 s each on one H100.", "r²SCAN single point, with a search for lower electronic states, in the DFT code, 6 runs (260 to 432 atoms): 49 to 241 s each on one H100.", "PBEsol single point, with a search for lower electronic states, in the DFT code, 6 runs (260 to 432 atoms): 21 to 121 s each on one H100.", "RPBE single point, with a search for lower electronic states, in the DFT code, 6 runs (260 to 432 atoms): 19 to 104 s each on one H100.", "rev-vdW-DF2 stresses of the perfect crystal, for its lattice, in the DFT code (3 atoms): 36 s on 16 vCPUs (Intel Xeon).", "rev-vdW-DF2 single point, with a search for lower electronic states, in the DFT code, 2 runs (81 atoms): 101 to 112 s each on 8 vCPUs (AMD EPYC).", "rev-vdW-DF2 single point, with a search for lower electronic states, in the DFT code, 2 runs (432 atoms): 21 to 34 s each on one H100."]}